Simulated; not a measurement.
{"formula": "PdTeO4", "space_group": "Pbcn", "property": "orbital make-up of the electronic states", "method": {"name": "r²SCAN, with Löwdin's projections of the states", "program": "our DFT code", "known_error": "In our tests on 61 crystals, our DFT code and VASP agreed within 0.05 eV on a centre and 1 point on a share nine times in ten, but another choice of orbitals often changes a share by 10 to 60% of itself, and typically moves a centre by 0.1 eV, or by 0.3 for an early metal's d and 0.7 for a metal's p."}, "notes": ["Our DFT code projects the states on free atoms' orbitals, made orthogonal by Löwdin's method, and our own script averages over energy, so counts and shares are approximate.", "A shell's centre is the mean energy of the middle 80% of its filled states, over all its element's atoms, and its marks are the means around their 10% and 90% points. Its count includes its share of the bonds, so a formally empty shell has one too.", "What a shell has below the lowest energy that is counted, as in the 2s bands of N, O and F, is left out, so its count can be short.", "Energies are from the valence-band top, and states are counted down to −12 eV, or −17 for Te 5s. A shell may have gaps between its marks, so its centre is a mean and needn't be a level. Weight in a distant band can pull a mark far out, and the centre too.", "The shares of the highest filled and the lowest empty state are means over any states that are degenerate with them. Those within 0.3 eV can differ, since a flatter band nearby can outweigh that state.", "The rest of the states lies in shells that aren't named, such as most elements' outer s, or in no orbital, as between the atoms. Most metals' empty p shells aren't projected on, so their neighbours' counts and shares take in part of that weight.", "These states are calculated without spin–orbit coupling, which would split Te 5p.", "The remaining notes are on the crystal's structure and ground state.", "r²SCAN can choose the wrong magnetic order, or give one to a crystal that really has none."], "caution": "The crystal's structure or ground state is in some doubt; see the notes after the results.", "structure": {"cell": {"a": 4.779, "b": 5.655, "c": 10.674}, "sites": [["Pd", "4a", 0, 0, 0], ["Te", "4c", 0, 0.3277, 0.25], ["O", "8d", 0.179, 0.3011, 0.0933], ["O", "8d", 0.243, 0.0648, 0.3207]], "relaxed_in": "r²SCAN", "starting_structure": "a calculated one from the Alexandria database"}, "values": {"filled_shells": {"Pd 4d": {"electrons_per_atom": 8.4, "centre_eV": -2.49, "lower_mark_eV": -5.6, "upper_mark_eV": -0.7}, "Te 5s": {"electrons_per_atom": 0.8, "centre_eV": -11.12, "lower_mark_eV": -12.8, "upper_mark_eV": -4.5}, "Te 5p": {"electrons_per_atom": 1.3, "centre_eV": -7.21, "lower_mark_eV": -9.2, "upper_mark_eV": -3.7}, "O 2p": {"electrons_per_atom": 4.9, "centre_eV": -4.35, "lower_mark_eV": -7.6, "upper_mark_eV": -1.7}}, "shares_within_0.3_eV_of_the_valence_band_top_percent": {"Pd 4d": 50, "O 2p": 37, "Te 5s": 2, "Te 5p": 2, "the rest": 9}, "shares_within_0.3_eV_of_the_conduction_band_bottom_percent": {"O 2p": 39, "Te 5s": 21, "Pd 4d": 16, "Te 5p": 1, "the rest": 23}, "shares_of_the_highest_filled_state_percent": {"Pd 4d": 49, "O 2p": 42, "Te 5p": 2, "the rest": 7}, "shares_of_the_lowest_empty_state_percent": {"O 2p": 35, "Pd 4d": 25, "Te 5s": 15, "the rest": 25}}, "ground_state": {"method": "r²SCAN", "program": "our DFT code", "energy_above_hull_meV_per_atom": 68, "magnetic_order": "antiferromagnetic"}, "notes_on_the_results": {"notes": ["The remaining notes are on the crystal's structure and ground state.", "Without a U, the gap in r²SCAN of a compound with moments on an open d shell can be several times too narrow."]}, "run_times": {"this_property": ["Our DFT code, r²SCAN single point with density of states (24 atoms, 90 k-points, 720-point k-mesh for the density of states, spin-polarised): 1.9 min on 16 vCPUs (AMD EPYC)."]}}